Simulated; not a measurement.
{"series": "Me-amd* + H2O* → HMe-amd* + OH* (HMe-amd is N,N'-dimethylacetamidine, C4H10N2) (Me-amd is N,N'-dimethylacetamidinate, C4H9N2), on the clean faces of conductors", "what_changes": "the face", "about": "These values are gathered from the members' own records, and the series may have further members that aren't given here. A pair of members is compared in the methods that have both. The methods disagree on it if two put it in opposite orders, each by more than any stated margin, and it's otherwise too close to tell if one is within that margin. Signs are counted likewise. A percentage is null where the mean size is within the margin. Agreement between methods doesn't show that they're right.", "quantities": [{"quantity": "the reaction's energy, in eV", "methods_and_checks": ["Plane-wave PAW DFT. rev-vdW-DF2 made the structures and vibrations, from starts that learned potentials proposed, and r²SCAN+rVV10, optB88-vdW and RPBE are single points on those structures. optB88-vdW is close kin to rev-vdW-DF2, so their agreement shows little, and RPBE has no dispersion, so it binds large fragments too weakly. A star marks what is adsorbed. Each fragment is alone in its cell on a clean face, where a film that grows is crowded and rough. Energies are electronic, with no zero-point energy unless they say so. Against 9 binding energies of H, O and small molecules on Ru, Rh and Ir, derived from measurements, the mean absolute error was 0.33 eV (29% of the mean size) in rev-vdW-DF2, 0.49 (43%) in r²SCAN+rVV10, 0.33 (29%) in optB88-vdW and 0.29 (25%) in RPBE. In rev-vdW-DF2, all of them were too strong. RPBE's error is mostly that of NH₃ and two alkanes, which it binds too weakly or not at all. In rev-vdW-DF2, 7 differences between them of over 0.2 eV (0.61 on average) were 25% off, and 100% had the right sign. So rev-vdW-DF2 missed our pass mark (0.2 eV and 25%, with differences under 50% off and 85% right in sign). Trends between faces are barely tested. No measured case had a halogen, a precursor or a large ligand, or was on Mo or a compound."], "members": [{"member": "Co(0001)", "rev-vdW-DF2": -0.27, "r²SCAN+rVV10": -0.46, "optB88-vdW": -0.23, "RPBE": 0.15}, {"member": "Cu(111)", "rev-vdW-DF2": -0.01, "r²SCAN+rVV10": -0.09, "optB88-vdW": -0.03, "RPBE": 0.05}, {"member": "Ir(111)", "rev-vdW-DF2": 0.37, "r²SCAN+rVV10": 0.34, "optB88-vdW": 0.44, "RPBE": 0.82}, {"member": "Ni(111)", "rev-vdW-DF2": -0.19, "r²SCAN+rVV10": -0.28, "optB88-vdW": -0.16, "RPBE": 0.29}, {"member": "Rh(111)", "rev-vdW-DF2": 0.01, "r²SCAN+rVV10": -0.1, "optB88-vdW": 0.08, "RPBE": 0.59}, {"member": "Ru(0001)", "rev-vdW-DF2": -0.18, "r²SCAN+rVV10": -0.22, "optB88-vdW": -0.14, "RPBE": 0.14}, {"member": "Ru(10-11)", "rev-vdW-DF2": -0.33, "r²SCAN+rVV10": -0.41, "optB88-vdW": -0.33, "RPBE": -0.16}, {"member": "Ru(10-15)", "rev-vdW-DF2": -0.43, "r²SCAN+rVV10": -0.41, "optB88-vdW": -0.39, "RPBE": -0.15}], "agreement": {"margin": 0.05, "all methods but RPBE": {"on_each_member's_sign": {"agree": 6, "disagree": 1, "too_close_to_tell": 1}, "on_each_pair's_order": {"agree": 23, "disagree": 0, "too_close_to_tell": 5}}, "all methods": {"on_each_member's_sign": {"agree": 3, "disagree": 4, "too_close_to_tell": 1}, "on_each_pair's_order": {"agree": 19, "disagree": 4, "too_close_to_tell": 5}}, "r²SCAN+rVV10 against rev-vdW-DF2": {"on_each_member's_sign": {"agree": 6, "disagree": 0, "too_close_to_tell": 2}, "on_each_pair's_order": {"agree": 23, "disagree": 0, "too_close_to_tell": 5}, "mean_difference": -0.075, "mean_absolute_difference_as_percent_of_the_mean_size": 35.8, "mean_absolute_difference_in_changes_between_members_as_percent_of_their_mean_size": 25.0}, "optB88-vdW against rev-vdW-DF2": {"on_each_member's_sign": {"agree": 6, "disagree": 0, "too_close_to_tell": 2}, "on_each_pair's_order": {"agree": 26, "disagree": 0, "too_close_to_tell": 2}, "mean_difference": 0.0337, "mean_absolute_difference_as_percent_of_the_mean_size": 17.3, "mean_absolute_difference_in_changes_between_members_as_percent_of_their_mean_size": 12.5}, "RPBE against rev-vdW-DF2": {"on_each_member's_sign": {"agree": 3, "disagree": 3, "too_close_to_tell": 2}, "on_each_pair's_order": {"agree": 21, "disagree": 3, "too_close_to_tell": 4}, "mean_difference": 0.345, "mean_absolute_difference_as_percent_of_the_mean_size": 154.2, "mean_absolute_difference_in_changes_between_members_as_percent_of_their_mean_size": 71.7}}}, {"quantity": "the barrier, as the rise from the reactants to the highest of them, the top and the products, in eV", "methods_and_checks": ["Plane-wave PAW DFT. rev-vdW-DF2 made the structures and vibrations, from starts that learned potentials proposed, and r²SCAN+rVV10, optB88-vdW and RPBE are single points on those structures. optB88-vdW is close kin to rev-vdW-DF2, so their agreement shows little, and RPBE has no dispersion, so it binds large fragments too weakly. A star marks what is adsorbed. Each fragment is alone in its cell on a clean face, where a film that grows is crowded and rough. Energies are electronic, with no zero-point energy unless they say so. Against 15 barriers of small molecules on Ru, Rh, Ir and NiAl, derived from measurements (three are those of functionals that match molecular beams, one of them RPBE), the mean absolute error was 0.41 eV (46% of the mean size) in rev-vdW-DF2, 0.50 (55%) in r²SCAN+rVV10, 0.35 (39%) in optB88-vdW and 0.16 (18%) in RPBE. On average rev-vdW-DF2 put the 7 from the gas 0.56 eV (77%) too low, the 5 splittings on the surface 0.29 eV (31%) too low and the 3 recombinations 0.28 eV (22%) too high. In rev-vdW-DF2, 29 differences between them of over 0.2 eV (0.87 on average) were 58% off, and 86% had the right sign. So rev-vdW-DF2 missed our pass mark (0.2 eV and 25%, with differences under 50% off and 85% right in sign). RPBE met it. Trends between faces are barely tested. No measured case had a halogen, a precursor or a large ligand, or was on Mo or a silicide."], "members": [{"member": "Co(0001)", "rev-vdW-DF2": 0.26, "r²SCAN+rVV10": 0.36, "optB88-vdW": 0.29, "RPBE": 0.6}, {"member": "Cu(111)", "rev-vdW-DF2": 0.11, "r²SCAN+rVV10": 0.05, "optB88-vdW": 0.11, "RPBE": 0.41}, {"member": "Ir(111)", "note": "The minimum just after the top lies 0.30 eV below the products apart, so the way back from there is that much higher.", "rev-vdW-DF2": 0.37, "r²SCAN+rVV10": 0.37, "optB88-vdW": 0.44, "RPBE": 0.82}, {"member": "Ni(111)", "rev-vdW-DF2": 0.22, "r²SCAN+rVV10": 0.37, "optB88-vdW": 0.26, "RPBE": 0.63}, {"member": "Rh(111)", "rev-vdW-DF2": 0.19, "r²SCAN+rVV10": 0.19, "optB88-vdW": 0.26, "RPBE": 0.7}, {"member": "Ru(0001)", "rev-vdW-DF2": 0.18, "r²SCAN+rVV10": 0.19, "optB88-vdW": 0.22, "RPBE": 0.47}, {"member": "Ru(10-11)", "rev-vdW-DF2": 0.48, "r²SCAN+rVV10": 0.53, "optB88-vdW": 0.43, "RPBE": 0.59}, {"member": "Ru(10-15)", "note": "On the lowest proposed path DFT found no saddle, and its start relaxed straight to the products. ", "rev-vdW-DF2": 0.36, "r²SCAN+rVV10": 0.43, "optB88-vdW": 0.37, "RPBE": 0.51}], "agreement": {"margin": 0.05, "all methods but RPBE": {"on_each_member's_sign": {"agree": 7, "disagree": 0, "too_close_to_tell": 1}, "on_each_pair's_order": {"agree": 19, "disagree": 1, "too_close_to_tell": 8}}, "all methods": {"on_each_member's_sign": {"agree": 7, "disagree": 0, "too_close_to_tell": 1}, "on_each_pair's_order": {"agree": 12, "disagree": 8, "too_close_to_tell": 8}}, "r²SCAN+rVV10 against rev-vdW-DF2": {"on_each_member's_sign": {"agree": 7, "disagree": 0, "too_close_to_tell": 1}, "on_each_pair's_order": {"agree": 21, "disagree": 0, "too_close_to_tell": 7}, "mean_difference": 0.04, "mean_absolute_difference_as_percent_of_the_mean_size": 20.3, "mean_absolute_difference_in_changes_between_members_as_percent_of_their_mean_size": 54.3}, "optB88-vdW against rev-vdW-DF2": {"on_each_member's_sign": {"agree": 8, "disagree": 0}, "on_each_pair's_order": {"agree": 21, "disagree": 0, "too_close_to_tell": 7}, "mean_difference": 0.0263, "mean_absolute_difference_as_percent_of_the_mean_size": 14.3, "mean_absolute_difference_in_changes_between_members_as_percent_of_their_mean_size": 31.5}, "RPBE against rev-vdW-DF2": {"on_each_member's_sign": {"agree": 8, "disagree": 0}, "on_each_pair's_order": {"agree": 14, "disagree": 6, "too_close_to_tell": 8}, "mean_difference": 0.32, "mean_absolute_difference_as_percent_of_the_mean_size": 118.0, "mean_absolute_difference_in_changes_between_members_as_percent_of_their_mean_size": 114.9}}}]}